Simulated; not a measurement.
{"formula": "LaTa2O6", "space_group": "C2/m", "property": "plasma frequency and Fermi velocity", "method": {"name": "r²SCAN", "program": "The DFT code and BoltzTraP2 26.3.1", "known_error": "In our tests on 28 metals, its plasma frequencies missed the measured ones by 13% in the median and were mostly too high, most of all in the magnets Fe and FeSn, at 1.7 and 2.6 times the measured."}, "notes": ["BoltzTraP2 interpolated the bands from 1214 irreducible k-points. The sums over the Fermi surface are at 300 K, without spin–orbit coupling. The plasma frequency is Drude's, unscreened. All electrons are taken to have one mean free path λ, which isn't calculated. Correlations that make electrons heavier are left out."], "caution": "Some of these results are doubtful; see the notes after them.", "values": {"plasma_frequency_eV": 2.38, "rms_fermi_velocity_1e5_m_per_s": 6.9, "resistivity_times_mean_free_path_1e-16_ohm_m2": 60.2, "lowest_plasma_frequency_eV": 0.05, "highest_plasma_frequency_eV": 4.06, "resistivity_times_mean_free_path_along_best_axis_1e-16_ohm_m2": 20.7, "resistivity_times_mean_free_path_along_worst_axis_1e-16_ohm_m2": null}, "structure": {"cell": {"a": 9.59, "b": 4.053, "c": 7.266, "beta": 114.95}, "sites": [["La", "2a", 0, 0, 0], ["Ta", "4i", 0.183, 0, 0.5949], ["O", "4i", 0.0108, 0, 0.6779], ["O", "4i", 0.3072, 0, 0.4074], ["O", "4i", 0.3426, 0, 0.8602]], "relaxed_in": "r²SCAN", "starting_structure": "a calculated one from the Alexandria database"}, "ground_state": {"method": "r²SCAN", "program": "dft", "energy_above_hull_meV_per_atom": 87, "magnetic_order": "none"}, "notes_on_the_results": {"notes": ["The plasma frequency is 4.06 eV along b, 0.73 along a and 0.05 normal to the ab plane, with a root mean square of 2.38. On their own k-mesh, these sums have 0.065 states per eV and atom at the Fermi level.", "The resistivity times λ is 20.7 × 10⁻¹⁶ Ω m² along b, 626 along a and over 100000 normal to the ab plane, with a harmonic mean of 60.2. A product of over 999 isn't given as a value, since it is only rough, and the k-mesh's noise can make it far too low.", "A plasma frequency under 0.2 eV may be mostly the k-mesh's noise.", "Its free electrons move almost only along one direction. Such a metal often opens a gap by a Peierls distortion, which needs a larger cell or less symmetry than the relaxation allows."]}, "run_times": {"this_property": ["r²SCAN single point with band energies, 5 runs (9 atoms, 400 k-points): from 8 s (bands at 418 k-points) to 19 s (bands at 1,214 k-points) on 16 vCPUs (AMD EPYC), summing to 59 s.", "BoltzTraP2, band interpolation and Boltzmann transport, 3 runs (9 atoms, 2 bands): from 2 s (164 irreducible k-points) to 6 s (1,214 irreducible k-points) on 4 vCPUs (AMD EPYC), summing to 10 s.", "Together these used 16 vCPU-minutes."]}}